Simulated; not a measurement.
{"formula": "Fe2CoGe", "space_group": "F-43m", "property": "phonon-limited electrical resistivity", "method": {"name": "Harmonic phonons and their coupling to each spin's electrons by linear response in PBEsol, without spin–orbit coupling, and then the Boltzmann equation with the spins held in the ground state's order, whose result our own script scales to the converged plasma energies", "program": "our DFT code", "known_error": "It leaves out magnons and disorder of the spins, and in our tests it gave 0.24 to 0.79 times the measured resistivities of seven magnets that are ordered at 300 K, and Fe's current a polarisation of 21%, against 77% measured in a film (arXiv:2412.20531)."}, "notes": ["The mesh of phonons stands for a supercell 12 Å wide.", "The current is shared between the spins by Ziman's formula, as if only phonons scattered, and no collision flipped a spin.", "Magnons and disorder of the spins are left out. They add to the resistivity and mix the two spins' currents, the more so the nearer the ordering temperature is, which isn't calculated here.", "A magnet's phonons are interpolated plainly, with no correction from the mesh for the Fermi surface, which can put λ a fifth or more off.", "These numbers are for spins that are held in order, which can itself make directions differ. If the real crystal orders only below 300 K, or not at all, then at 300 K its current isn't polarised, and any disordered moments may scatter more than the phonons do.", "It's in PBEsol since our DFT code's linear response in r²SCAN doesn't take magnets.", "The remaining notes are on the crystal's structure and ground state.", "r²SCAN puts the magnetic metals Cr, Fe and Co too low in energy beside many of their compounds, so one that has been made can seem unstable, most of all where that element is among its competing phases.", "r²SCAN can give a metal moments that are too large, or that the real one lacks, and can choose the wrong order."], "caution": "Some of these results are doubtful; see the notes after them.", "values": {"resistivity_300K_microohm_cm": 13, "current_weighted_mean_free_path_300K_nm": 11, "currents_spin_polarisation_towards_the_majority_percent": 71, "carriers_by_spin": {"majority": {"plasma_energy_eV": 4.4, "states_at_fermi_level_per_eV_per_atom": 0.3, "electron_phonon_coupling_lambda": 0.26, "transport_electron_phonon_coupling": 0.27}, "minority": {"plasma_energy_eV": 1.1, "states_at_fermi_level_per_eV_per_atom": 0.1, "electron_phonon_coupling_lambda": 0.11, "transport_electron_phonon_coupling": 0.11}}}, "structure": {"cell": {"a": 5.692}, "sites": [["Fe", "4a", 0, 0, 0], ["Fe", "4c", 0.25, 0.25, 0.25], ["Co", "4b", 0.5, 0.5, 0.5], ["Ge", "4d", 0.75, 0.75, 0.75]], "relaxed_in": "r²SCAN", "starting_structure": "a calculated one from the Materials Cloud three-dimensional crystals database, as copied in the data set Massive Atomic Diversity"}, "ground_state": {"method": "r²SCAN", "program": "our DFT code", "energy_above_hull_meV_per_atom": 47, "magnetic_order": "ferromagnetic"}, "repeats": [{"of": "the Boltzmann equation for a magnet", "report": ["Resistivity of a magnet: ABINIT repeated the linear response on the same PBEsol crystal, with PseudoDojo's norm-conserving pseudopotentials, on a mesh that stands for a supercell 16 Å wide. From its matrix elements for each spin, our own solver of the Boltzmann equation gives 11.8 μΩ cm, which is 12.4 once scaled to our DFT code's converged plasma energies. With each spin solved in full, the current's spin polarisation is +76%. Our DFT code's mean free path, scaled inversely with the resistivity, would be 11.0 nm. ABINIT's moments differ from our DFT code's by 2%. Since the two codes' spheres differ, up to 35% is allowed, against 20% between our DFT code's own relaxation and linear response. Unlike our DFT code's, this run's mesh on the Fermi surface wasn't tested for convergence.", "The repeat's resistivity is from our own solver of the Boltzmann equation, on ABINIT's matrix elements. It is scaled to our DFT code's converged plasma energy where the squares of the two codes' plasma energies are within 40%, so it then rests on that energy. Any mean free path, lifetime or value at 77 K is our DFT code's own, scaled by the ratio of the two resistivities."]}], "notes_on_the_results": {"notes": ["The values aren't for the structure given, but for the one to which it relaxes again in PBEsol, where its volume is 3.1% smaller. The moments within its atoms' spheres are 18% smaller than the ground state's, and its net moment is 5.00 μB per formula unit, against the ground state's 5.88.", "Any mean free path isn't scaled to the converged plasma energies, and its convergence wasn't checked. With an eighth of the points on the mesh for the Fermi surface, the resistivity differs by under 1%. For any spin that carries much of the current, the full mesh's density of states is within 3% of the converged one. The phonons' own mesh wasn't refined. The phonons were calculated directly at none of the wavevectors that would double the primitive cell, so an instability there could be missed."]}, "run_times": {"this_property": ["Our DFT code, PBEsol single point (4 atoms, 6×6×6 k-mesh, spin-polarised): 4 s on 4 vCPUs (AMD EPYC).", "Our DFT code, PBEsol relaxation, 2 runs (4 atoms, spin-polarised): 8 s (9×9×9 k-mesh, 6 steps) and 17 s (17×17×17 k-mesh, 5 steps) on 4 vCPUs (AMD EPYC).", "Our DFT code, PBEsol DFPT electron–phonon coupling with its ground state and Boltzmann resistivity (4 atoms, 9×9×9 k-mesh, 3×3×3 q-mesh, 24×24×24 fine k- and q-mesh, spin-polarised): 7.1 min on 16 vCPUs (AMD EPYC).", "Together these used 1.9 vCPU-hours."]}}